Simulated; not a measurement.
{"formula": "VWCr", "space_group": "I4mm", "property": "plasma frequency and Fermi velocity", "method": {"name": "r²SCAN", "program": "The DFT code and BoltzTraP2 26.3.1", "known_error": "In our tests on 28 metals, its plasma frequencies missed the measured ones by 13% in the median and were mostly too high, most of all in the magnets Fe and FeSn, at 1.7 and 2.6 times the measured."}, "notes": ["BoltzTraP2 interpolated the bands from 525 irreducible k-points. The sums over the Fermi surface are at 300 K, without spin–orbit coupling. The plasma frequency is Drude's, unscreened. All electrons are taken to have one mean free path λ, which isn't calculated. Correlations that make electrons heavier are left out.", "The remaining notes are on the crystal's structure and ground state.", "r²SCAN puts the magnetic metals Cr, Fe and Co too low in energy beside many of their compounds, so one that has been made can seem unstable, most of all where that element is among its competing phases."], "structure": {"cell": {"a": 2.993, "c": 9.007}, "sites": [["V", "2a", 0, 0, 0], ["W", "2a", 0, 0, 0.3229], ["Cr", "2a", 0, 0, 0.6581]], "relaxed_in": "r²SCAN", "starting_structure": "a calculated one from the Alexandria database"}, "values": {"plasma_frequency_eV": 6.14, "rms_fermi_velocity_1e5_m_per_s": 6.97, "resistivity_times_mean_free_path_1e-16_ohm_m2": 9.37, "lowest_plasma_frequency_eV": 5.62, "highest_plasma_frequency_eV": 6.38, "resistivity_times_mean_free_path_along_best_axis_1e-16_ohm_m2": 8.69, "resistivity_times_mean_free_path_along_worst_axis_1e-16_ohm_m2": 11.1}, "ground_state": {"method": "r²SCAN", "program": "dft", "energy_above_hull_meV_per_atom": 73, "magnetic_order": "none"}, "notes_on_the_results": {"notes": ["The plasma frequency is 6.38 eV in the ab plane and 5.62 along c, with a root mean square of 6.14. On their own k-mesh, these sums have 0.40 states per eV and atom at the Fermi level.", "The resistivity times λ is 8.69 × 10⁻¹⁶ Ω m² in the ab plane and 11.1 along c, with a harmonic mean of 9.37."]}, "run_times": {"this_property": ["r²SCAN single point with band energies, 3 runs (3 atoms, 972 k-points): from 11 s (bands at 525 k-points) to 13 s (bands at 180 k-points) on 4 vCPUs (AMD EPYC), summing to 36 s.", "BoltzTraP2, band interpolation and Boltzmann transport, 2 runs (3 atoms, 6 bands): 10 s (180 irreducible k-points) and 13 s (525 irreducible k-points) on 4 vCPUs (AMD EPYC).", "Together these used 3.9 vCPU-minutes."]}}